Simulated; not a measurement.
{"material": "P6₃/mmc V₂AlC(0001) on Pm-3m PdCu₃(111)", "family": "joints between two conductors", "design": {"substrate": "PdCu3", "film": "V2AlC", "fit": 1}, "method": "One abrupt interface between two stoichiometric slabs in vacuum, at 0 K, with the film strained to the substrate. Indices are on the axes of each space group's standard setting. Each crystal was relaxed beforehand in r²SCAN+rVV10 in VASP. The learned potential PET-MAD ranked its faces and endings, and with D3 chose the arrangement, and but for magnetic metals and some other magnets set the film's thinning and inner displacements and each slab's far face, which DFT holds as they are. r²SCAN+rVV10 in our DFT code (PAW, 480 eV, dipole correction) relaxed up to 6 Å on each side of the interface, and the same atoms of each slab alone, for up to three pairs of endings. The values are those of the pair with the highest work of separation less the cost of its two cuts, which is the potential's less what the bare slabs gain in DFT.", "check_against_measurements": {"summary": "The works were compared with published values for 30 pairs. The 6 pairs of solid elements, whose values rest on estimated surface energies, were 0.27 J/m² off (root mean square), but the 24 of a metal on a carbide, nitride or boride, mostly measured as liquid drops and then raised by 28% (the median by which the solid metals' calculated surface energies exceed their liquids' measured surface tensions), were 1.3 J/m² too high on average, and their differences hardly beat predicting none (1.15 against 1.26 J/m²). The work functions of 41 faces, nearly all of elements, were 0.31 eV off, and 0.11 eV too low on average. Works between other compounds, and the distance, are unchecked. About a fifth of the library was added after this comparison: most of its magnets, ordered alloys and semimetals, every crystal of over 24 atoms, and those with Pr, Nd or a noble gas.", "properties": {"work of separation": {"bar": "missed, with an error in a change of 1.18 J/m², against a bar of 0.45 and 1.44 for predicting no change", "least_change_taken_as_resolved": "1.45 J/m²"}, "contact potential": {"bar": "missed, with an error in a change of 0.41 eV, against a bar of 0.30 and 0.82 for predicting no change", "least_change_taken_as_resolved": "0.45 eV"}}}, "warnings": ["Nothing tests how far the two crystals would react in time, or whether this interface could be grown. Other faces, endings or oxygen contents can give very different values."], "substrate": {"formula": "PdCu3", "space_group": "Pm-3m", "lattice_lengths_A": [3.665, 3.665, 3.665], "face": "(111)", "cells_in_the_ending": 1, "outer_planes_before_relaxing": "PdCu₃, PdCu₃ at 2.1 Å", "on_the_relaxed_bare_face": "each element's outermost atom lies at a depth of 0.0 Å for Pd and 0.1 Å for Cu", "bare_work_function_eV": 4.92}, "film": {"formula": "V2AlC", "space_group": "P6_3/mmc", "lattice_lengths_A": [2.88, 2.88, 13.097], "face": "(0001)", "cells_in_the_ending": 1, "outer_planes_before_relaxing": "V, C at 1.1 Å, V at 2.3 Å", "on_the_relaxed_bare_face": "each element's outermost atom lies at a depth of 0.0 Å for V, 1.0 Å for C and 4.2 Å for Al", "note": "The lattice lengths are the unstrained crystal's, and the bare levels the strained film's.", "bare_work_function_eV": 4.78}, "fit": "3 cells of V₂AlC(0001) on 1 of PdCu₃(111), with [01-10] along [10-1], in 23.3 Å² and 48 atoms; the film is strained by +3.9% and +3.9% in the plane and −2.5% along its normal", "values": {"work_of_separation_J_per_m2": 4.19, "shortest_distance_across_A": 2.42, "contact_potential_eV": -0.14}, "standard_errors": {}, "definitions": {"work_of_separation_J_per_m2": "The energy to part the interface into two relaxed slabs, with the film still strained.", "shortest_distance_across_A": "The shortest distance between an atom of the substrate and one of the film.", "contact_potential_eV": "The film's work function less the substrate's, on the bare faces that join."}, "search": ["the learned potential PET-MAD, with D3's dispersion, relaxed 32 placings of 2 pairs of endings, and has a work of separation of 4.88 J/m² for this one", "PdCu₃ ends, before relaxing and in one cell of its face, in PdCu₃, PdCu₃ at 2.1 Å", "V₂AlC ends, before relaxing and in one cell of its face, in V, C at 1.1 Å, V at 2.3 Å"], "other_endings": ["in the same DFT with V₂AlC ending in Al, V at 2.1 Å, which ranks 0.30 J/m² behind: contact potential −0.73 eV and work of separation 3.84 J/m², with a bare work function of 4.19 eV for V₂AlC and Al–Cu nearest across (its joined cell's furthest atom, of Pd, moved 0.20 Å)"], "bonding": "shortest distance across 2.42 Å (V–Pd, the film's atom first); contacts within 1.17 times their covalent radii and 0.7 Å of both atoms' shortest: V–Pd 8.6 per nm² at 2.42–3.01 Å, V–Cu 34.4 per nm² at 2.45–3.14 Å", "structure": {"cell_A": [[5.183, 0.0, 0.0], [-2.592, 4.489, 0.0], [0.0, 0.0, 38.4]], "symbols": "Pd Cu Cu Cu Pd Cu Cu Cu Pd Cu Cu Cu Pd Cu Cu Cu Pd Cu Cu Cu Pd Cu Cu Cu Al V C V Al V C V Al V C V Al V C V Al V C V Al V C V", "substrate_atoms": 24, "positions_from_the_learned_potential_A": [[2.59, 1.5, 7.5], [-1.32, 3.76, 7.56], [-0.0, 1.47, 7.56], [1.32, 3.76, 7.56], [-0.0, 3.0, 9.62], [3.88, 0.76, 9.62], [2.59, 2.99, 9.62], [1.3, 0.76, 9.62], [0.0, 0.0, 11.71], [1.29, 2.25, 11.72], [-0.0, 4.49, 11.72], [-1.3, 2.25, 11.72], [2.59, 1.49, 13.81], [-1.29, 3.73, 13.8], [-0.0, 1.49, 13.81], [1.29, 3.74, 13.81], [0.02, 2.97, 15.91], [3.86, 0.76, 15.91], [2.62, 3.01, 15.89], [1.28, 0.71, 15.9], [5.11, 0.04, 18.04], [1.48, 2.15, 17.93], [-0.03, 4.41, 18.04], [-1.25, 2.27, 18.07], [-1.0, 2.39, 30.9], [-1.87, 3.88, 28.73], [-0.14, 3.88, 27.65], [-1.01, 2.39, 26.57], [-1.87, 3.88, 24.45], [-1.01, 2.38, 22.32], [-0.12, 3.91, 21.26], [-1.81, 3.81, 20.2], [1.6, 3.89, 30.9], [3.31, 0.89, 28.73], [-0.14, 0.89, 27.65], [1.58, 3.88, 26.57], [3.31, 0.89, 24.45], [1.59, 3.88, 22.3], [-0.13, 0.87, 21.23], [3.33, 0.94, 20.2], [1.6, 0.89, 30.9], [0.72, 2.39, 28.73], [2.45, 2.39, 27.65], [1.58, 0.89, 26.57], [0.72, 2.39, 24.45], [1.58, 0.9, 22.3], [2.41, 2.39, 21.22], [0.62, 2.4, 20.17]], "relaxed_positions_A": [[2.59, 1.5, 7.5], [-1.32, 3.76, 7.56], [-0.0, 1.47, 7.56], [1.32, 3.76, 7.56], [-0.0, 3.0, 9.62], [3.88, 0.76, 9.62], [2.59, 2.99, 9.62], [1.3, 0.76, 9.62], [0.0, 0.0, 11.71], [1.29, 2.25, 11.72], [-0.0, 4.49, 11.72], [-1.3, 2.25, 11.72], [2.6, 1.5, 13.82], [-1.27, 3.73, 13.82], [0.01, 1.48, 13.82], [1.31, 3.74, 13.83], [0.04, 2.96, 15.94], [3.87, 0.76, 15.92], [2.64, 3.02, 15.91], [1.32, 0.71, 15.91], [5.17, 0.06, 18.05], [1.52, 2.16, 17.96], [0.02, 4.4, 18.07], [-1.22, 2.28, 18.11], [-1.03, 2.39, 30.91], [-1.91, 3.88, 28.74], [-0.18, 3.88, 27.67], [-1.04, 2.39, 26.59], [-1.91, 3.88, 24.46], [-1.04, 2.39, 22.36], [-0.16, 3.9, 21.28], [-1.86, 3.82, 20.22], [1.56, 3.89, 30.91], [3.28, 0.89, 28.74], [-0.18, 0.89, 27.67], [1.55, 3.88, 26.59], [3.28, 0.89, 24.46], [1.56, 3.88, 22.32], [-0.17, 0.87, 21.25], [3.3, 0.94, 20.24], [1.56, 0.89, 30.91], [0.69, 2.38, 28.74], [2.41, 2.39, 27.67], [1.55, 0.89, 26.59], [0.68, 2.38, 24.46], [1.54, 0.89, 22.32], [2.38, 2.39, 21.24], [0.59, 2.4, 20.21]], "largest_force_eV_per_A": 0.025}, "run_times": ["structure search with the learned potential PET-MAD and D3 (48 atoms): 76 s on 16 vCPUs (AMD EPYC).", "r²SCAN+rVV10 relaxation of a slab in our DFT code, 5 runs (24 to 48 atoms): 18 to 207 s each on 16 vCPUs (AMD EPYC, Intel Xeon).", "r²SCAN+rVV10 single point of a slab in our DFT code, 5 runs (24 to 48 atoms): 31 to 128 s each on 16 vCPUs (AMD EPYC, Intel Xeon)."]}